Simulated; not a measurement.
{"formula": "CdSn0.5Ge0.5As2", "space_group": "I-42d", "property": "random alloy", "of": {"alloy": "CdSn1-xGexAs2", "x": 0.5}, "method": {"name": "r²SCAN+rVV10 on a special quasirandom cell of 80 atoms, at 0 K and without the entropy of mixing; the gap is HSE06's without spin–orbit coupling, self-consistent on one k-point, plus what a dense mesh adds in the end members, and with degenerate band edges averaged", "program": "The DFT code, and icet 4.0 for the arrangement", "known_error": "In our tests on 14 alloys of tetrahedral semiconductors, the gap (with spin–orbit coupling, where that was calculated) was on average 0.2 eV narrower than the measured one (mostly at low temperature); and six alloys' interaction parameters lay on average 0.03 eV from those fitted to phase diagrams, usually above."}, "notes": ["The distances are means over each shared site's 4 nearest atoms.", "The formation energy is relative to hcp Cd, diamond Ge, grey Sn and grey As."], "structure": {"cell": {"a": 6.033, "c": 11.616}, "sites": [["Cd", "4a", 0, 0, 0], [{"Sn": 0.5, "Ge": 0.5}, "4b", 0, 0, 0.5], ["As", "8d", 0.2658, 0.25, 0.125]], "relaxed_in": "r²SCAN+rVV10", "starting_structure": "one between the relaxed CdSnAs2 and CdGeAs2, both begun in the structure of CdSnAs2, which is a calculated one from the Materials Project"}, "values": {"band_gap_eV": 0.35, "band_gap_with_spin_orbit_eV": null, "gap_type": "direct", "valence_top_at": "Γ", "conduction_bottom_at": "Γ", "bowing_at_this_x_eV": null, "end_members_gaps_in_this_structure_eV": {"CdSnAs2": 0.27, "CdGeAs2": 0.52}, "mixing_energy_meV_per_atom": 5.6, "interaction_parameter_eV_per_shared_site": 0.09, "formation_energy_eV_per_atom": -0.151, "density_g_per_cm3": 5.62, "volume_Å3_per_atom": 26.42, "volume_above_vegards_law_percent": 0.0, "mean_nearest_neighbour_distances_Å": {"Sn–As": 2.6, "Ge–As": 2.45}}, "ground_state": {"method": "r²SCAN+rVV10", "program": "dft", "energy_above_hull_meV_per_atom": 6}, "notes_on_the_results": {"notes": ["The gap with spin–orbit coupling has no value, since the coupling was calculated in r²SCAN+rVV10, whose gap is too small here, beside the coupling's strength in these elements, for its change to be carried over safely to HSE06.", "The bowing has no value, since CdSnAs2's gap is so narrow that its bands may be inverted. Taken as they stand, the gaps would give 0.20 eV.", "The structure is the supercell's average, in CdSnAs2's symmetry, and the atoms lie up to 0.17 Å from its sites. A learned potential took the relaxation's first steps, and DFT finished it.", "Another structure of this formula, one from the Materials Project in space group I-4, lies 2 meV per atom below the crystal, which counts as a tie, and has nearly the same volume."]}, "run_times": {"this_property": ["r²SCAN+rVV10 single point, 4 runs (8 atoms): from 13 s (36 k-points, spin-polarised) to 29 s (432 k-points) on 4 vCPUs (Intel Xeon), summing to 80 s.", "r²SCAN+rVV10 relaxation (8 atoms, 75 k-points, 5 steps): 15 s on 4 vCPUs (Intel Xeon).", "r²SCAN+rVV10 relaxation (8 atoms, 200 k-points, 3 steps): 16 s on 16 vCPUs (Intel Xeon).", "r²SCAN+rVV10 single point with band energies, 2 runs (8 atoms, 200 k-points): 14 s (bands at 112 k-points) and 22 s (bands at 301 k-points) on 16 vCPUs (Intel Xeon).", "r²SCAN+rVV10 single point with band energies, 5 runs: from 10 s (8 atoms, 200 k-points, bands at 3 k-points) to 7.7 min (80 atoms, 1 k-point, bands at 5 k-points) on 4 vCPUs (Intel Xeon), summing to 8.6 min.", "r²SCAN+rVV10 single point with density of states (8 atoms, 75 k-points, 600-point k-mesh for the density of states): 29 s on 4 vCPUs (Intel Xeon).", "r²SCAN+rVV10+SOC single point with density of states (8 atoms, 75 k-points, 600-point k-mesh for the density of states): 40 s on 16 vCPUs (AMD EPYC).", "r²SCAN+rVV10+SOC single point with band energies, 2 runs: 23 s (8 atoms, 75 k-points, bands at 9 k-points) and 2.7 min (80 atoms, 1 k-point, bands at 1 k-point) on 16 vCPUs (Intel Xeon).", "r²SCAN+rVV10+SOC single point with band energies, 2 runs (8 atoms, 10 k-points, bands at 2 k-points): 38 to 41 s each on 4 vCPUs (Intel Xeon).", "The learned potential PET-MAD, first guess at the structure, which DFT may not use (8 atoms): 8 s on 4 vCPUs (AMD EPYC).", "r²SCAN+rVV10 single point, 7 runs (8 atoms): from 6 s (75 k-points, light settings) to 17 s (80 k-points) on 4 vCPUs, summing to 94 s.", "r²SCAN+rVV10 relaxation, 2 runs: 5 s (8 atoms, 200 k-points, 5 steps) and 59 s (80 atoms, 2×2×2 k-mesh, 4 steps) on 16 vCPUs (AMD EPYC).", "r²SCAN+rVV10 single point with band energies, 3 runs (8 atoms, 147 k-points): from 5 s (bands at 3 k-points) to 26 s (bands at 70 k-points) on 4 vCPUs, summing to 43 s.", "The learned potential PET-MAD, relaxations of the shaken end members, with the choice of their supercell (80 atoms): 47 s on 4 vCPUs (AMD EPYC).", "HSE06 single point with band energies, 2 runs (8 atoms, 75 k-points, bands at 2 k-points): 3.0 to 3.4 min each on 4 vCPUs (Intel Xeon).", "HSE06 single point with band energies, 2 runs (8 atoms, 10 k-points, bands at 2 k-points): 39 to 40 s each on 16 vCPUs (Intel Xeon).", "icet and the learned potential PET-MAD, search for a special quasirandom structure, and its relaxation to start DFT from (80 atoms): 47 s on 4 vCPUs (AMD EPYC).", "HSE06 single point with unfolded bands (80 atoms, 1 k-point, bands at 1 k-point): 19 min on 32 vCPUs (Intel Xeon).", "HSE06 single point with unfolded bands (80 atoms, 1 k-point, bands at 1 k-point): 9.3 min on 60 vCPUs (Intel Xeon).", "Together these used 23 vCPU-hours.", "Of these, the runs added for a random alloy's supercell (methods run: r²SCAN+rVV10, a learned potential, HSE06, r²SCAN+rVV10+SOC) used 22 vCPU-hours.", "A calculation may also rest on runs that weren't added for it.", "Its runs, timed or not, include those on its pure end members."]}}